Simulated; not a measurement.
{"material": "amorphous Mg₀.₆Si₀.₄O₁.₂N₀.₁₃ on 4H-SiC", "family": "amorphous insulators on GaN and silicon carbide", "design": {"channel": "4H-SiC", "host": "Mg", "guest": "Si", "share": 0.4, "nitrogen": 0.1}, "what": "one cell of amorphous Mg₀.₆Si₀.₄O₁.₂N₀.₁₃", "formula": "Mg33N8O65Si22", "method": "Quenched from the melt with the learned potential PET-MAD, which also gave the vibrations, and relaxed with its cell in r²SCAN (our DFT code). The gap with vibrations is from one snapshot, so its difference from the gap at rest is noisy. A gap is at Γ. It passes over one filled level for every 20 anions, and up to as many empty ones that are spread over fewer than ten atoms. The optical permittivity is from r²SCAN in VASP.", "check_against_measurements": {"summary": "Barriers for holes were compared with 18 photoemission values from three groups, mostly of simple oxides on GaN. A change of insulator within one group's values was 0.63 eV off, against 1.03 eV for predicting no change, but among the metal oxides alone it was hardly better than predicting no change. Barriers for electrons failed the same check (1.6 eV off, no better than no change), and oxynitrides, the interface's own dipole and the other properties are unchecked.", "properties": {"barrier for holes": {"bar": "missed, with an error in a change of 0.63 eV, where 0.5 was allowed and predicting no change gives 1.03", "least_change_taken_as_resolved": "0.65 eV"}}, "failed": {"barrier for electrons": "an error in a change of 1.63 eV, against a bar of 0.50 and 1.60 for predicting no change"}}, "known_limit": "Against 12 measured cases on GaN and SiC, ten of this method's conduction edges were within about 0.8 eV, as often high as low. MgO's was about 3 eV too low, and that of an oxide of Al and Ti 1.5 eV too high. So a change in the barrier for electrons between insulators was no better than predicting none.", "caveats": ["By our own rule, a cell is partly crystallised if its cations' strongest Bragg peak is over half a perfect crystal's. Glassy ones have 0.15 to 0.4 of it, and some lie between.", "The hybrid's gaps of these glasses can miss those of real films by about 2 eV either way. Silica's is 9.9 eV against a measured 8.9 (Afanas'ev and Stesmans, 2000), and MgO's barriers on GaN are 2.3 eV for holes and 0.1 for electrons, against a measured 1.2 and 2.8 (Supardan and colleagues, 2019)."], "quench_ps": 13.8, "partly_crystallised": false, "density_g_cm3": 2.771, "optical_permittivity_zz": 2.677, "gap_ev": {"r2scan": 3.931, "hse06": 4.929, "dielectric_dependent_pbe0": 6.871, "dielectric_dependent_pbe0_with_vibrations": 6.654}, "cations": {"Mg": {"anions_around": 4.667, "median_bond_angstrom": 2.042}, "Si": {"anions_around": 4.0, "median_bond_angstrom": 1.642}}, "largest_force_left_ev_angstrom": 0.047, "structure_from_learned_potential": {"lattice_angstrom": [[11.648, 0.0, 0.0], [0.0, 11.648, 0.0], [0.0, 0.0, 11.648]], "sites_fractional": [["Si", 0.9029, 0.9162, 0.323], ["O", 0.2784, 0.901, 0.5789], ["N", 0.6004, 0.9725, 0.9069], ["Mg", 0.4052, 0.9465, 0.9328], ["O", 0.5319, 0.2182, 0.3547], ["Mg", 0.0759, 0.4697, 0.1733], ["O", 0.8961, 0.8827, 0.848], ["Si", 0.2063, 0.7959, 0.6447], ["N", 0.8223, 0.4045, 0.1754], ["O", 0.0325, 0.0441, 0.798], ["O", 0.5921, 0.1899, 0.7026], ["N", 0.4566, 0.7974, 0.4596], ["O", 0.5773, 0.4169, 0.9239], ["O", 0.6515, 0.8134, 0.0632], ["O", 0.1324, 0.5272, 0.7519], ["O", 0.5978, 0.0586, 0.1493], ["O", 0.0626, 0.5369, 0.3275], ["Mg", 0.1797, 0.9627, 0.3328], ["Si", 0.0848, 0.1533, 0.8698], ["Si", 0.9061, 0.2805, 0.1927], ["Si", 0.1054, 0.6179, 0.9996], ["Mg", 0.9351, 0.3477, 0.5288], ["O", 0.7464, 0.1086, 0.5129], ["Si", 0.0077, 0.5544, 0.69], ["Mg", 0.2101, 0.4969, 0.5479], ["Mg", 0.8296, 0.1941, 0.9439], ["Si", 0.1779, 0.9856, 0.0518], ["Si", 0.3415, 0.523, 0.2839], ["Mg", 0.0758, 0.7075, 0.2905], ["O", 0.3675, 0.6301, 0.1984], ["Si", 0.4401, 0.4119, 0.9047], ["Mg", 0.6025, 0.5894, 0.8589], ["Mg", 0.7105, 0.4285, 0.0372], ["Mg", 0.3275, 0.7994, 0.1829], ["O", 0.8427, 0.7012, 0.0346], ["O", 0.3224, 0.2196, 0.1826], ["Si", 0.3537, 0.3531, 0.1664], ["O", 0.0416, 0.2196, 0.5594], ["Mg", 0.4442, 0.1098, 0.2434], ["O", 0.7219, 0.7119, 0.2368], ["O", 0.0814, 0.842, 0.6727], ["O", 0.2703, 0.7677, 0.7657], ["Si", 0.1622, 0.2301, 0.6324], ["O", 0.6924, 0.5061, 0.7282], ["Mg", 0.7798, 0.7008, 0.3902], ["Si", 0.5582, 0.7628, 0.555], ["N", 0.3691, 0.3845, 0.0265], ["Si", 0.3352, 0.018, 0.6339], ["Mg", 0.7524, 0.1808, 0.6603], ["Mg", 0.1566, 0.1908, 0.1437], ["O", 0.6598, 0.1893, 0.9792], ["N", 0.0295, 0.4921, 0.5576], ["O", 0.9668, 0.824, 0.2437], ["Si", 0.5305, 0.3566, 0.3781], ["Mg", 0.9162, 0.1228, 0.4566], ["Mg", 0.9439, 0.8003, 0.5808], ["O", 0.8563, 0.4789, 0.4116], ["Mg", 0.5619, 0.0223, 0.7338], ["Mg", 0.6108, 0.2722, 0.8451], ["O", 0.2547, 0.3278, 0.5931], ["O", 0.1556, 0.0314, 0.1823], ["O", 0.6043, 0.8816, 0.6242], ["O", 0.2122, 0.681, 0.5681], ["O", 0.2954, 0.9088, 0.052], ["Mg", 0.5983, 0.5353, 0.5856], ["O", 0.6859, 0.7402, 0.8501], ["O", 0.0321, 0.6971, 0.9119], ["O", 0.7734, 0.3454, 0.8694], ["Si", 0.7214, 0.6921, 0.0998], ["Mg", 0.9752, 0.7919, 0.0799], ["Mg", 0.5779, 0.1119, 0.4756], ["Si", 0.9793, 0.5504, 0.4352], ["O", 0.6616, 0.6783, 0.5065], ["O", 0.246, 0.4411, 0.2098], ["O", 0.2404, 0.6383, 0.9756], ["O", 0.5048, 0.6741, 0.6546], ["Si", 0.5826, 0.0785, 0.0087], ["O", 0.9311, 0.6694, 0.6949], ["O", 0.3954, 0.9714, 0.7556], ["Mg", 0.383, 0.588, 0.0359], ["O", 0.2157, 0.7976, 0.3156], ["Mg", 0.738, 0.9436, 0.535], ["O", 0.3588, 1.0, 0.3483], ["O", 0.2279, 0.1062, 0.6422], ["Si", 0.6129, 0.8299, 0.9284], ["O", 0.8775, 0.9542, 0.6362], ["O", 0.8571, 0.1782, 0.1133], ["O", 0.4153, 0.3072, 0.8142], ["Si", 0.7912, 0.3896, 0.3183], ["N", 0.8577, 0.2558, 0.3382], ["Mg", 0.645, 0.8926, 0.2187], ["O", 0.9267, 0.4677, 0.7739], ["O", 0.4375, 0.0924, 0.5758], ["Mg", 0.4342, 0.7917, 0.7511], ["O", 0.138, 0.2517, 0.7743], ["O", 0.5083, 0.3888, 0.5158], ["Mg", 0.2627, 0.6094, 0.8147], ["O", 0.0758, 0.4814, 0.9996], ["O", 0.8117, 0.3338, 0.6397], ["N", 0.4419, 0.4129, 0.2726], ["O", 0.4774, 0.8549, 0.2324], ["O", 0.949, 0.684, 0.4434], ["O", 0.0431, 0.3018, 0.183], ["O", 0.0015, 0.001, 0.3795], ["O", 0.4456, 0.1048, 0.9922], ["O", 0.4781, 0.7834, 0.913], ["Mg", 0.3068, 0.7205, 0.4358], ["Mg", 0.8595, 0.7203, 0.8587], ["O", 0.7989, 0.9736, 0.2514], ["Mg", 0.0524, 0.3906, 0.8647], ["Mg", 0.4347, 0.2709, 0.6356], ["O", 0.6488, 0.5867, 0.0416], ["Mg", 0.0669, 0.8517, 0.8454], ["O", 0.4171, 0.5443, 0.8615], ["N", 0.1864, 0.116, 0.9699], ["O", 0.8341, 0.8575, 0.4337], ["Si", 0.4642, 0.9041, 0.3632], ["O", 0.6593, 0.4094, 0.357], ["O", 0.9905, 0.2398, 0.922], ["Si", 0.8981, 0.9942, 0.7678], ["O", 0.0781, 0.6557, 0.1307], ["Si", 0.7963, 0.4157, 0.7515], ["Mg", 0.7421, 0.123, 0.2243], ["O", 0.0757, 0.9063, 0.0053], ["O", 0.3056, 0.5522, 0.4117], ["Mg", 0.3336, 0.2133, 0.9474], ["O", 0.8153, 0.1021, 0.796], ["O", 0.5872, 0.9736, 0.3814]]}, "structure_after_r2scan": {"lattice_angstrom": [[11.516, -0.087, -0.264], [-0.087, 11.714, 0.002], [-0.264, 0.002, 11.43]], "sites_fractional": [["Si", 0.9095, 0.9127, 0.3294], ["O", 0.2658, 0.91, 0.5728], ["N", 0.5926, 0.9676, 0.9155], ["Mg", 0.3978, 0.9442, 0.9353], ["O", 0.5574, 0.2174, 0.3366], ["Mg", 0.0816, 0.4731, 0.1774], ["O", 0.8914, 0.8682, 0.8407], ["Si", 0.2057, 0.7984, 0.6418], ["N", 0.8064, 0.419, 0.1677], ["O", 0.0172, 0.0483, 0.8013], ["O", 0.5887, 0.176, 0.677], ["N", 0.4645, 0.8035, 0.4712], ["O", 0.5837, 0.4179, 0.9137], ["O", 0.6635, 0.8194, 0.0688], ["O", 0.1266, 0.5271, 0.7617], ["O", 0.6034, 0.0604, 0.1539], ["O", 0.0724, 0.5333, 0.3372], ["Mg", 0.1909, 0.959, 0.3447], ["Si", 0.074, 0.1542, 0.8783], ["Si", 0.8932, 0.2963, 0.1932], ["Si", 0.1179, 0.6183, 0.0044], ["Mg", 0.9333, 0.3268, 0.5065], ["O", 0.7656, 0.1144, 0.5145], ["Si", 0.0028, 0.5453, 0.69], ["Mg", 0.2066, 0.4917, 0.5267], ["Mg", 0.814, 0.1914, 0.9451], ["Si", 0.1709, 0.9857, 0.0606], ["Si", 0.3548, 0.5267, 0.2743], ["Mg", 0.0809, 0.7115, 0.2983], ["O", 0.3811, 0.6366, 0.1951], ["Si", 0.4416, 0.4111, 0.8983], ["Mg", 0.5828, 0.5971, 0.8016], ["Mg", 0.6703, 0.449, 0.059], ["Mg", 0.3315, 0.8021, 0.1902], ["O", 0.8306, 0.6793, 0.0384], ["O", 0.3152, 0.2246, 0.1894], ["Si", 0.3525, 0.3536, 0.1566], ["O", 0.0372, 0.2089, 0.5762], ["Mg", 0.4411, 0.1066, 0.2266], ["O", 0.7232, 0.7164, 0.246], ["O", 0.0803, 0.8359, 0.6766], ["O", 0.2752, 0.7762, 0.7672], ["Si", 0.162, 0.2294, 0.6476], ["O", 0.6905, 0.5049, 0.7136], ["Mg", 0.7848, 0.6925, 0.3974], ["Si", 0.5698, 0.7568, 0.5655], ["N", 0.371, 0.3665, 0.0139], ["Si", 0.3341, 0.0246, 0.63], ["Mg", 0.7561, 0.194, 0.6624], ["Mg", 0.1458, 0.1923, 0.1522], ["O", 0.6442, 0.1885, 0.9652], ["N", 0.0224, 0.4816, 0.5567], ["O", 0.9646, 0.8229, 0.2427], ["Si", 0.5357, 0.3512, 0.367], ["Mg", 0.9417, 0.0744, 0.5191], ["Mg", 0.9408, 0.7958, 0.5839], ["O", 0.8457, 0.5255, 0.393], ["Mg", 0.6012, 0.0148, 0.744], ["Mg", 0.5964, 0.2689, 0.8246], ["O", 0.2461, 0.3267, 0.594], ["O", 0.1515, 0.0319, 0.1926], ["O", 0.628, 0.8752, 0.6317], ["O", 0.2174, 0.6807, 0.5687], ["O", 0.2902, 0.9112, 0.0587], ["Mg", 0.6471, 0.496, 0.54], ["O", 0.675, 0.7373, 0.8541], ["O", 0.0298, 0.6937, 0.92], ["O", 0.7637, 0.3045, 0.8105], ["Si", 0.7127, 0.6914, 0.1091], ["Mg", 0.9714, 0.7788, 0.0789], ["Mg", 0.5771, 0.1282, 0.4911], ["Si", 0.9832, 0.557, 0.4373], ["O", 0.6646, 0.6676, 0.5128], ["O", 0.2524, 0.4466, 0.2], ["O", 0.2524, 0.6434, 0.9777], ["O", 0.5073, 0.6825, 0.6688], ["Si", 0.5781, 0.0776, 0.0123], ["O", 0.9234, 0.658, 0.6922], ["O", 0.4099, 0.9764, 0.7457], ["Mg", 0.4258, 0.6345, 0.025], ["O", 0.2248, 0.7966, 0.3212], ["Mg", 0.7312, 0.949, 0.5168], ["O", 0.3676, 0.9977, 0.3405], ["O", 0.2299, 0.1089, 0.6687], ["Si", 0.6093, 0.8271, 0.9357], ["O", 0.886, 0.9552, 0.6298], ["O", 0.8355, 0.1892, 0.123], ["O", 0.4211, 0.3058, 0.8009], ["Si", 0.7881, 0.416, 0.314], ["N", 0.8593, 0.2906, 0.3424], ["Mg", 0.656, 0.8993, 0.2235], ["O", 0.9207, 0.4557, 0.7713], ["O", 0.4109, 0.1063, 0.5507], ["Mg", 0.4374, 0.8064, 0.748], ["O", 0.1365, 0.255, 0.789], ["O", 0.5085, 0.3682, 0.5055], ["Mg", 0.2646, 0.6137, 0.812], ["O", 0.0845, 0.483, 0.0039], ["O", 0.7943, 0.3551, 0.5967], ["N", 0.4522, 0.4141, 0.2593], ["O", 0.4906, 0.855, 0.239], ["O", 0.9765, 0.6927, 0.4491], ["O", 0.033, 0.3097, 0.18], ["O", 0.016, 0.9845, 0.3997], ["O", 0.4366, 0.0984, 0.0046], ["O", 0.4706, 0.7797, 0.9253], ["Mg", 0.3188, 0.7151, 0.4401], ["Mg", 0.8514, 0.7065, 0.8585], ["O", 0.8074, 0.9857, 0.2655], ["Mg", 0.0515, 0.3902, 0.8712], ["Mg", 0.4203, 0.2693, 0.621], ["O", 0.6086, 0.6017, 0.0652], ["Mg", 0.0652, 0.8431, 0.8496], ["O", 0.4169, 0.5417, 0.8524], ["N", 0.1783, 0.1139, 0.9779], ["O", 0.8352, 0.8502, 0.4359], ["Si", 0.4747, 0.9073, 0.3701], ["O", 0.6591, 0.4284, 0.3697], ["O", 0.9774, 0.2385, 0.9249], ["Si", 0.8887, 0.9844, 0.7683], ["O", 0.0883, 0.6554, 0.1371], ["Si", 0.7904, 0.4106, 0.727], ["Mg", 0.7372, 0.1354, 0.2592], ["O", 0.0666, 0.9052, 0.0101], ["O", 0.3206, 0.5494, 0.4067], ["Mg", 0.3282, 0.2084, 0.9415], ["O", 0.7886, 0.0758, 0.792], ["O", 0.5963, 0.9823, 0.3985]]}, "run_times": ["r²SCAN and HSE06 on the channel's crystal in our DFT code (8 atoms): 8 s on 16 vCPUs (Intel Xeon).", "melt, quench and vibrations of the glass with PET-MAD, 6 runs (128 atoms): 2,172 to 3,231 s each on 4 vCPUs (AMD EPYC).", "r²SCAN relaxation of the glass in our DFT code, 6 runs (128 atoms): 153 to 487 s each on 16 vCPUs (AMD EPYC, Intel Xeon).", "levels of the glass in our DFT code, once with HSE06 and twice with dielectric-dependent PBE0, 6 runs (128 atoms): 272 to 556 s each on 16 vCPUs (AMD EPYC).", "melt and quench of the insulator on the channel with PET-MAD, 10 runs (296 atoms): 1,374 to 2,069 s each on 16 vCPUs (AMD EPYC).", "r²SCAN relaxation of the stack in our DFT code, 10 runs (392 atoms): 215 to 770 s each on 16 vCPUs (AMD EPYC, Intel Xeon)."]}